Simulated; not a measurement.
{"formula": "MgGeSe3", "space_group": "P2_1/m", "property": "spin–orbit splittings at the band edges", "method": {"name": "r²SCAN with spin–orbit coupling", "program": "dft", "known_error": "In our tests on 11 semiconductors with no atom heavier than tellurium, r²SCAN's split-off energies were typically 5% under the measured ones (in Carrier and Wei, arXiv:cond-mat/0403409), while its gaps are usually too narrow, and its spin splittings have had only one test against measurement (Sakano et al., arXiv:1205.3005)."}, "notes": ["The bands, and so the gap, were made self-consistent with spin–orbit coupling, with no atom moved.", "The crystal has an inversion, which with time reversal keeps every level twofold, so no band's spins are split."], "caution": "The crystal's structure or ground state is in some doubt; see the notes after the results.", "structure": {"cell": {"a": 6.377, "b": 3.78, "c": 10.915, "beta": 99.06}, "sites": [["Mg", "2e", 0.0984, 0.25, 0.1711], ["Ge", "2e", 0.3198, 0.25, 0.7376], ["Se", "2e", 0.1869, 0.25, 0.9267], ["Se", "2e", 0.6673, 0.25, 0.7076], ["Se", "2e", 0.8654, 0.25, 0.3724]], "relaxed_in": "r²SCAN+rVV10", "starting_structure": "a calculated one from the Alexandria database"}, "values": {"r²SCAN_gap_without_the_coupling_eV": 0.9, "r²SCAN_gap_with_the_coupling_eV": 0.89, "valence_top_at": "Γ", "conduction_bottom_at": "Γ", "valence_spin_splitting_meV": 0, "valence_spin_splitting_coefficient_α_eV_Å": 0, "conduction_spin_splitting_meV": 0, "conduction_spin_splitting_coefficient_α_eV_Å": 0}, "ground_state": {"method": "r²SCAN+rVV10", "program": "dft", "energy_above_hull_meV_per_atom": 92, "magnetic_order": "none"}, "notes_on_the_results": {"notes": ["Without the coupling, the valence edge at Γ has three levels within 292 meV. With it, the second pair of levels there lies 275 meV lower than the first, and the third 284 meV lower. The closest fit to one threefold level has a split-off energy of under 1 meV. That doesn't count as a value, since the fit misses one of the levels by 7.4 meV.", "Without the coupling, the conduction edge isn't a threefold level that lies clear of the other bands, so it gets no split-off energy.", "The remaining notes are on the crystal's structure and ground state.", "At its size, the gap in r²SCAN+rVV10 is typically 20 to 40% too narrow, by our tests, and can be under half the real one."]}, "run_times": {"this_property": ["r²SCAN single point, 2 runs (10 atoms): 8 s (36 k-points) and 15 s (150 k-points) on 4 vCPUs (AMD EPYC).", "r²SCAN single point with band energies (10 atoms, 80 k-points, bands at 153 k-points): 15 s on 16 vCPUs (AMD EPYC).", "r²SCAN single point with band energies, 3 runs (10 atoms, 80 k-points): from 13 s (bands at 11 k-points) to 14 s (bands at 17 k-points) on 4 vCPUs (AMD EPYC), summing to 40 s.", "r²SCAN+SOC single point with band energies (10 atoms, 60 k-points, with a search for the band edges over many further k-points): 14 s on 16 vCPUs (AMD EPYC).", "Together these used 12 vCPU-minutes."]}}